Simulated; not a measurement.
{"formula": "Mn2O(PO4)", "space_group": "Pnnm", "property": "relaxed structure and formation energy", "method": {"name": "r²SCAN+U (U = 1.7 eV on Mn)", "program": "dft", "known_error": "On oxides and halides with a U in our tests, it missed measured formation enthalpies by 0.03 eV per atom and volumes by 1% on average. Its competing phases and elements may have used any of our builds. Put on one zero, their energies agreed within 0.13 meV per atom in nine of ten, but about one magnetic run in fifty ended in another state."}, "notes": ["A learned potential took the relaxation's first steps, and DFT finished it. No distortion of lower symmetry was looked for, except any that an order of spins or orbitals brings, so the crystal may be unstable against one.", "The hull is built from a list of measured and predicted phases of these elements, in the same method. Most of those were relaxed by a learned potential and then loosely by DFT, which in a few left the potential's cell as it was.", "The energies of the metals with a U, and of O₂, F₂ and Cl₂, each have a shift that is fitted to measured formation enthalpies.", "A label such as Mn1 counts that element's sites, in the structure's order.", "The formation energy is relative to Mn's fitted energy, black P (measured enthalpies usually start from red P or else from white P, which lies higher) and O₂'s fitted energy.", "The relaxed crystal is itself among the listed phases, one from the Materials Project.", "In our tests on oxides, the gap in r²SCAN with a U missed measured ones by 0.5 eV on average, and was about as often too wide as too narrow.", "r²SCAN+U can choose the wrong magnetic order, or give one to a crystal that really has none."], "caution": "Some of these results are doubtful; see the notes after them.", "structure": {"cell": {"a": 8.427, "b": 8.463, "c": 5.886}, "sites": [["Mn", "4e", 0, 0, 0.2374], ["Mn", "4g", 0.3525, 0.1302, 0], ["P", "4g", 0.2714, 0.755, 0], ["O", "4g", 0.1192, 0.0818, 0], ["O", "4g", 0.3686, 0.593, 0], ["O", "4g", 0.3988, 0.8845, 0], ["O", "8h", 0.1679, 0.7669, 0.2124]], "relaxed_in": "r²SCAN+U (U = 1.7 eV on Mn)", "before_relaxation": {"source": "a calculated one from the Alexandria database", "space_group": "Pnnm", "cell": {"a": 8.509, "b": 8.564, "c": 6.018}, "sites": [["Mn", "4e", 0, 0, 0.2405], ["Mn", "4g", 0.352, 0.1305, 0], ["P", "4g", 0.2714, 0.7543, 0], ["O", "4g", 0.1218, 0.0796, 0], ["O", "4g", 0.369, 0.5933, 0], ["O", "4g", 0.3988, 0.884, 0], ["O", "8h", 0.1686, 0.7642, 0.2105]]}}, "values": {"formation_energy_eV_per_atom": -2.319, "energy_above_hull_meV_per_atom": 6, "band_gap_eV": 0.85, "gap_is_direct": true, "least_direct_gap_eV": 0.85, "density_g_per_cm3": 3.49, "volume_Å3_per_atom": 13.12, "magnetic_order": "antiferromagnetic", "kind_of_order_is_decided_in_this_method": false, "net_moment_μB_per_formula_unit": 0.0, "dimensions_of_bonding": 3, "is_polar": false, "nearest_neighbours_Å": {"P–O": 1.53, "Mn–O": 1.85}, "neighbours": {"Mn1": "6 O (2 at 1.85, 2 at 2.06 and 2 at 2.43 Å) [MnO₆ octahedron, uneven bonds, angles 82 to 98°]", "Mn2": "5 O at 2.01 to 2.12 Å [distorted MnO₅ trigonal bipyramid]", "P": "4 O (3 at 1.53 and 1 at 1.60 Å)", "O1": "3 Mn (2 at 1.85 and 1 at 2.01 Å)", "O2 and O3": "1 P at 1.53 to 1.60 Å and 2 Mn at 2.06 to 2.12 Å", "O4": "1 P at 1.53 Å and 2 Mn at 2.06 and 2.43 Å"}, "shortest_distances_of_other_pairs_Å": {"Mn–Mn": 2.79}, "lowest_mixture_of_other_formulas": [{"formula": "Mn2P2O7", "space_group": "C2/m", "share_of_atoms": 0.458, "formation_energy_eV_per_atom": -2.459}, {"formula": "Mn7O8(PO4)", "space_group": "I4_1/acd", "share_of_atoms": 0.417, "formation_energy_eV_per_atom": -2.173, "structure_is_by_analogy": true}, {"formula": "MnPO4", "space_group": "P2_1/c", "share_of_atoms": 0.125, "formation_energy_eV_per_atom": -2.34, "structure_is_by_analogy": true}], "energy_above_that_mixture_meV_per_atom": 6}, "notes_on_the_results": {"notes": ["The lowest orders lie so close that the rougher and the final runs rank them differently, so the kind of order isn't decided.", "Through its 6 O, Mn1 shares edges with 2 Mn, and corners with 4 Mn (Mn–O–Mn 111 to 127°) and 4 P. Through its 5 O, Mn2 shares an edge with 1 Mn, and corners with 4 Mn (Mn–O–Mn 111 to 127°) and 4 P. Through its 4 O, P shares corners with 8 Mn.", "Another structure of this formula, one from the Materials Project in space group P-1, lies 5 meV per atom below the crystal, which counts as a tie, and its volume is about 14% smaller.", "In its magnetic order, a distortion shifts atoms by up to 0.04 Å, which is averaged out in the structure that is given. Before that averaging, half of Mn1 has 6 O (2 at 1.87, 2 at 2.08 and 2 at 2.45 Å) and half has 6 O (2 at 1.84, 2 at 2.04 and 2 at 2.41 Å).", "Occupations of the d shells' natural orbitals, out of 1 for each spin, with U = 1.7 eV on Mn: half of Mn1, majority 1.00 × 3, 0.98, 0.62 and minority 0.20, 0.09, 0.07, 0.06 × 2; half of Mn1, majority 1.00 × 2, 0.99, 0.98, 0.44 and minority 0.27, 0.12, 0.10, 0.08 × 2; Mn2, majority 1.00 × 2, 0.99 × 2, 0.93 and minority 0.11, 0.06, 0.05, 0.03 × 2.", "The electrons with a U may settle in several states, and this is the lowest that a search found in this cell.", "The band gap is direct, at the zone-boundary point k = (0, 0, 0.5). The valence bands are as high at the zone-boundary point k = (0, 0.5, 0.5), to within 0.01 eV. Here k is in the reciprocal axes of the conventional cell."]}, "run_times": {"relaxation_and_ground_state": ["The learned potential PET-OMat, first guess at the structure, which DFT may not use (32 atoms): 12 s on 4 vCPUs (AMD EPYC).", "r²SCAN+U single point, 6 runs (32 atoms, spin-polarised): from 30 s to 52 s (both of those: 24 k-points) on 4 vCPUs (Intel Xeon), summing to 3.8 min.", "r²SCAN+U single point, 57 runs (spin-polarised): from 12 s (32 atoms, 48 k-points, light settings) to 1.7 min (32 atoms, 120 k-points) on 16 vCPUs, summing to 35 min.", "r²SCAN+U search for the lowest filling of the orbitals, 3 runs (32 atoms, 8 k-points, spin-polarised, light settings): 36 s to 2.2 min each on 4 vCPUs (Intel Xeon), summing to 4.3 min.", "r²SCAN+U relaxation, 13 runs (32 atoms, spin-polarised): from 32 s (54 k-points, 6 steps) to 2.3 min (54 k-points, 8 steps) on 16 vCPUs, summing to 17 min.", "r²SCAN+U single point with band energies, 3 runs (32 atoms, 120 k-points, spin-polarised): from 72 s (bands at 9 k-points) to 2.2 min (bands at 120 k-points) on 16 vCPUs (Intel Xeon), summing to 5.0 min.", "Together these used 16 vCPU-hours."]}}